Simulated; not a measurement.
{"material": "amorphous MgAl₂O₄", "defect": "Si in place of Al", "method": "These results are calculated by density functional theory, in the hybrid HSE06 unless a key names another functional. The film is modelled by 6 periodic cells, with no surface, which were chosen from 8 for a low energy and a wide gap. First the learned potential PET-MAD-S 1.6 quenched them from the melt at about 60 K/ps, with springs to keep hot anions from pairing. r²SCAN then aged each by keeping whichever of over 100 local disturbances lowered it, and r²SCAN+rVV10 relaxed it to zero stress. Plain r²SCAN then relaxed its atoms once more. Each site is a random Al atom of a cell. The film only relaxes about the defect, and isn't melted or annealed with it, so an impurity that was there during growth may be bonded otherwise. Our plane-wave PAW DFT code relaxed each charge at fixed volume and spin, first in r²SCAN (500 eV) from distorted starts and from the neighbouring charges' structures, and then in HSE06 (450 eV) from the best of those, at the k-point (¼, ¼, ¼), with Γ too for the band edges. Spin–orbit coupling and zero-point motion are left out. Charged cells have Kumagai and Oba's correction, and vertical levels that of Gake et al., both in our own code, with the film's dielectric constants from perturbation theory in r²SCAN, at Γ in one to three of its cells.", "known_error": "In our tests, mostly on vacancies, H and main-group guests in oxides and nitrides, a site's thermodynamic level in HSE06 moved by 0.05 eV in VASP at the same structures (root mean square), by 0.2 in a cell four times as large, and by 0.2 with 60% more starts, which moved a mean of six sites by 0.1. Most hardly moved, and a few by 1 eV or more. Those starts moved HSE06's vertical levels by 0.4 eV, and formation energies in both HSE06 and r²SCAN by 0.2, apart from two sites in Si₃N₄. Where we compared them, HSE06's gaps of such cells lay from about 1.5 eV under measured ones (SiO₂ and AlN) to about 1 over (Nb₂O₅), so whether a level near an edge is in a real film's gap isn't settled.", "check_against_measurements": "In HSE06, eleven vertical levels in amorphous oxides were 0.9 eV from measured absorption, photoemission and detrapping energies (root mean square), which misses our bar of 0.6, though an absorption also has the attraction that these leave out. The error in a change was 1.2 eV, against 2.1 for predicting none. HSE06's thermodynamic levels in two silicate glasses failed against redox potentials in melts: under 80% of pairs were in order, and changes were worse than predicting none. A melt compensates each charge and these cells don't, and the errors follow the defect's charge, by about 1 eV for each unit.", "definitions": "A level is the Fermi level at which two relaxed charges are equal in energy, whatever barrier lies between them. A vertical level keeps the atoms of its first charge, and has no attraction between electron and hole. Each method's edges are its own highest filled and lowest empty levels of the same cell with nothing added. They can be tail states, and they and the film's own traps can lie on the miscoordinated atoms that a fast quench leaves. U is the level at which a charge gains an electron less that at which it loses one. It is given only at sites where every carrier is on or beside the defect, and the spin on the Si changes in both steps with no bond between anions made or broken, so its mean needn't be the difference of the mean levels. A carrier counts as spread if under about half of it lies in a sphere of 15 atoms' volume. So small a cell can't hold a shallow, hydrogen-like state. A state with no unpaired electron is spin-restricted. Each method has its own state of each charge, which is the lowest that it found, except that one with a spread carrier has to be 0.7 eV lower to count, and one with a carrier trapped elsewhere 0.5 eV. Charges that weren't tried can be lower, as the film itself can trap further carriers. A bond is any contact within 0.45 Å of the covalent radii's sum that no third atom bridges at over 80°. Formation energies have the Fermi level at the method's own valence edge, and exchange atoms with Si and fcc Al. They leave out what the glass itself gained, where undoing the defect shows a gain. If the Si held all the change, its formal valence would be the charge plus 3. An atom's spin or share is that in its Voronoi cell.", "charges_tried": ["+1", "0", "−1"], "site": "3 of 6", "place_angstrom": [7.99, 2.78, 1.18], "bonds_of_the_Al_that_was_there_in_r2scan": "O at 1.73, O at 1.74, O at 1.74, O at 1.81 Å", "the_host_cells_atoms_by_number_of_bonds_in_r2scan": {"Al": {"4": 21, "5": 7, "6": 2}, "Mg": {"4": 1, "5": 12, "6": 2}, "O": {"2": 1, "3": 33, "4": 24, "5": 2}}, "structure_before_relaxing_made_from_the_r2scan_host": {"lattice_angstrom": [[10.257, -0.256, -0.118], [-0.259, 10.876, 0.151], [-0.118, 0.155, 10.275]], "positions_angstrom": {"Al1": [0.08, 9.85, 8.34], "Al2": [6.68, 8.64, 2.42], "Al3": [3.93, 1.21, 4.32], "Al4": [9.48, 2.02, 6.4], "Al5": [6.28, 7.71, 5.24], "Al6": [9.36, 8.42, 5.81], "Al7": [4.27, 3.64, 5.58], "Al8": [3.64, 8.59, 7.14], "Al9": [1.14, 7.04, 7.9], "Al10": [1.78, 1.08, 2.44], "Al11": [5.8, 4.53, 0.41], "Al12": [5.27, 0.43, 6.73], "Al13": [1.16, 3.9, 8.46], "Al14": [3.77, 10.62, 1.13], "Al15": [3.07, 3.81, 2.87], "Al16": [6.64, 5.72, 3.09], "Al17": [9.56, 0.28, 4.12], "Al18": [2.87, 5.58, 10.23], "Al19": [6.79, 10.56, 4.98], "Al20": [8.69, 4.76, 9.25], "Al21": [5.14, 2.03, 1.68], "Al22": [5.71, 8.4, 9.66], "Al23": [9.44, 7.4, 2.66], "Al24": [7.28, 2.84, 4.12], "Al25": [9.57, 4.56, 3.01], "Al26": [2.18, 1.19, 9.65], "Al27": [8.18, 6.97, 7.84], "Al28": [7.14, -0.04, 0.46], "Al29": [7.73, 10.25, 8.13], "Mg30": [1.93, 0.37, 6.34], "Mg31": [3.72, 7.47, 2.18], "Mg32": [9.62, 1.3, 9.29], "Mg33": [0.47, 7.15, 0.47], "Mg34": [3.81, 6.49, 5.07], "Mg35": [9.17, 4.87, 5.99], "Mg36": [2.66, 8.81, 10.04], "Mg37": [5.04, 6.29, 7.92], "Mg38": [1.63, 9.12, 3.28], "Mg39": [6.68, 3.42, 6.85], "Mg40": [9.62, 10.1, 1.17], "Mg41": [0.87, 3.24, 1.13], "Mg42": [4.36, 3.18, 8.61], "Mg43": [1.13, 6.76, 5.01], "Mg44": [1.37, 3.26, 5.03], "O45": [3.25, 1.27, 1.29], "O46": [4.48, 5.37, 9.58], "O47": [2.63, 7.43, 3.85], "O48": [1.04, 8.44, 9.01], "O49": [4.62, 4.54, 7.04], "O50": [3.19, 4.61, 4.5], "O51": [8.31, 3.09, 5.68], "O52": [8.67, 1.04, 7.57], "O53": [1.17, 0.63, 8.26], "O54": [7.57, 4.23, 0.18], "O55": [0.3, 1.49, 5.36], "O56": [2.46, 2.87, 9.02], "O57": [6.73, 2.59, 2.36], "O58": [9.47, 3.14, 2.0], "O59": [7.78, 7.21, 5.97], "O60": [6.44, 10.02, 9.43], "O61": [7.67, 7.18, 2.67], "O62": [0.44, 3.57, 6.93], "O63": [4.27, 2.52, 3.14], "O64": [5.5, 8.2, 1.16], "O65": [8.5, 9.8, 5.03], "O66": [2.54, 6.92, 0.66], "O67": [5.88, 3.38, 5.03], "O68": [8.71, 8.76, 7.62], "O69": [2.98, 9.26, 1.77], "O70": [1.73, 5.55, 8.79], "O71": [5.24, 2.89, 0.17], "O72": [3.17, 2.18, 5.63], "O73": [6.64, 7.19, 8.77], "O74": [5.64, 0.32, 1.32], "O75": [7.9, 4.92, 7.66], "O76": [9.32, 6.39, 9.23], "O77": [0.14, 8.65, 1.71], "O78": [5.43, 0.59, 4.91], "O79": [5.48, 1.95, 7.55], "O80": [5.45, 5.27, 1.91], "O81": [2.43, 11.02, 3.89], "O82": [-0.14, 8.08, 4.34], "O83": [3.36, -0.14, 9.6], "O84": [0.92, 1.26, 0.61], "O85": [2.45, 7.29, 6.71], "O86": [10.0, 3.5, 9.45], "O87": [0.29, 0.18, 2.87], "O88": [7.74, 9.83, 1.75], "O89": [5.58, 6.46, 4.23], "O90": [3.52, 10.31, 6.87], "O91": [0.55, 9.61, 6.58], "O92": [10.09, 6.56, 6.64], "O93": [2.58, 4.32, 1.26], "O94": [8.13, 1.36, 0.19], "O95": [7.96, 1.1, 4.1], "O96": [-0.27, 6.12, 2.09], "O97": [4.14, 8.21, 8.82], "O98": [6.49, 10.28, 6.78], "O99": [9.13, 10.2, 9.5], "O100": [7.89, 4.6, 3.61], "O101": [4.93, 7.65, 6.36], "O102": [0.27, 4.95, 4.59], "O103": [1.63, 2.76, 3.06], "O104": [6.18, 9.08, 4.08], "Si105": [7.99, 2.78, 1.18]}}, "gap_in_hse06_ev": 5.14, "gap_in_r2scan_ev": 4.09, "levels": [{"charges": "+1/0", "above_valence_edge_in_hse06_ev": 5.22, "below_conduction_edge_in_hse06_ev": -0.08, "above_valence_edge_in_r2scan_ev": 4.34, "notes_on_hse06": ["Here it lies above the conduction edge, so charge 0 is at best metastable.", "Here a carrier lies mainly on the film's atoms beyond the defect's first neighbours at charge 0, in a trap that the film has anyway or that the defect made."]}, {"charges": "0/−1", "above_valence_edge_in_hse06_ev": 3.99, "below_conduction_edge_in_hse06_ev": 1.15, "above_valence_edge_in_r2scan_ev": 3.2, "notes_on_hse06": ["Here a carrier lies mainly on the film's atoms beyond the defect's first neighbours at charge 0, in a trap that the film has anyway or that the defect made."]}, {"charges": "+1/−1", "above_valence_edge_in_hse06_ev": 4.61, "below_conduction_edge_in_hse06_ev": 0.53, "above_valence_edge_in_r2scan_ev": 3.77}], "vertical_levels": [{"from_charge": "−1", "to_charge": "0", "above_valence_edge_in_hse06_ev": 0.95, "below_conduction_edge_in_hse06_ev": 4.19}], "states_in_hse06": [{"charge": "+1", "unpaired_electrons": 0, "lowest_of_the_charges_tried_at_fermi_levels": "below 4.61 eV", "formation_energy_in_r2scan_ev": -1.19, "correction_included_in_hse06_ev": 0.25, "bonds_of_the_added_Si": "O at 1.62, O at 1.62, O at 1.63, O at 1.69 Å", "unpaired_electrons_tried_in_either_method": [0], "starts": {"HSE06": 1, "r²SCAN": 7}, "largest_force_ev_per_angstrom": 0.027}, {"charge": "0", "unpaired_electrons": 1, "carriers": "some trapped elsewhere in the film", "formation_energy_in_r2scan_ev": 3.14, "bonds_of_the_added_Si": "O at 1.62, O at 1.63, O at 1.63, O at 1.66 Å", "atoms_with_most_spin": [{"atom": "Al11", "spin": 0.2, "from_the_added_atom_angstrom": 3.0, "bonds": "O at 1.73, O at 1.76, O at 1.79, O at 1.92 Å"}, {"atom": "Mg39", "spin": 0.14, "from_the_added_atom_angstrom": 4.8, "bonds": "O at 2.04, O at 2.05, O at 2.06, O at 2.13 Å"}], "other_minima": [{"uncorrected_energy_over_this_in_hse06_ev": 0.09, "unpaired_electrons": 1, "carriers": "some spread over the cell"}], "unpaired_electrons_tried_in_either_method": [1], "starts": {"HSE06": 3, "r²SCAN": 12}, "largest_force_ev_per_angstrom": 0.05, "relaxed_positions_of_atoms_that_moved_over_0.15_angstrom": {"Al11": [5.86, 4.54, 0.18], "O49": [4.36, 4.67, 6.9], "O54": [7.72, 4.09, 0.29], "O79": [5.35, 2.0, 7.45], "O80": [5.6, 5.26, 1.74]}}, {"charge": "−1", "unpaired_electrons": 0, "carriers": "on or beside the defect", "lowest_of_the_charges_tried_at_fermi_levels": "above 4.61 eV", "formation_energy_in_r2scan_ev": 6.34, "correction_included_in_hse06_ev": 0.17, "bonds_of_the_added_Si": "O at 1.67, O at 1.69, O at 1.71, Al at 2.50 Å", "unpaired_electrons_tried_in_either_method": [0, 2], "starts": {"HSE06": 1, "r²SCAN": 20}, "largest_force_ev_per_angstrom": 0.033, "relaxed_positions_of_atoms_that_moved_over_0.15_angstrom": {"Al11": [5.34, 4.69, 0.6], "Al15": [3.27, 3.92, 2.75], "Al16": [6.64, 5.73, 2.74], "Al18": [2.69, 5.62, 10.17], "Al20": [7.91, 5.05, 9.83], "Mg34": [3.91, 6.38, 4.92], "Mg35": [9.34, 4.83, 6.03], "Mg37": [5.38, 6.02, 7.92], "O46": [4.32, 5.5, 9.56], "O54": [6.87, 5.47, 0.89], "O57": [6.87, 2.63, 2.2], "O73": [6.62, 7.38, 8.68], "O75": [7.22, 4.87, 8.15], "O76": [9.03, 6.36, 9.42], "O80": [4.72, 5.05, 2.2], "O84": [1.01, 1.11, 0.65], "O86": [10.18, 3.19, 9.5], "O89": [5.65, 6.5, 4.0], "O92": [9.92, 6.52, 6.85], "O93": [2.48, 4.29, 1.14], "O94": [8.22, 1.37, 0.32], "O101": [4.93, 7.47, 6.3], "Si105": [8.09, 2.87, 1.03]}}]}